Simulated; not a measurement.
{"formula": "Ag2MnGeS4", "space_group": "I-4", "property": "surface energy and band edges", "of": {"face": "(1 0 1)", "terminations": ["half a plane of Ag, with S at 0.84 Å beneath it as cut", "half a plane of Ag, with S at 0.74 Å beneath it as cut"]}, "method": {"name": "r²SCAN on a slab", "program": "dft"}, "notes": ["The cut leaves half of one plane on each side, and a face that ends in a whole plane can have very different values.", "The cut breaks 8.6 Ag–S (2.54 to 2.58 Å) and 2.9 Mn–S (2.41 Å) bonds per nm², for the two new faces together.", "The slab's two sides differ, so its energy and stress are their means, and any pair of numbers is in the order of the terminations.", "The slab is bare and stoichiometric. A learned potential (PET-OMat) chose its cut.", "The remaining notes are on the crystal's structure and ground state.", "r²SCAN can choose the wrong magnetic order, or give one to a crystal that really has none."], "caution": "Some of these results are doubtful; see the notes after them.", "structure": {"cell": {"a": 5.735, "c": 10.742}, "sites": [["Ag", "2a", 0, 0, 0], ["Ag", "2c", 0, 0.5, 0.25], ["Mn", "2b", 0, 0, 0.5], ["Ge", "2d", 0, 0.5, 0.75], ["S", "8g", 0.2147, 0.2654, 0.6301]], "relaxed_in": "r²SCAN", "starting_structure": "a calculated one, made by putting other elements into a structure from the Materials Project or the Crystallography Open Database and relaxing it with the learned potential PET-OMat", "slab": {"atoms": 64, "thickness_A": 20.2, "surface_cell": {"a": 5.73, "b": 12.18, "gamma": 90.0}}}, "values": {"mean_surface_energy_J_per_m2": null, "ionisation_energy_eV": null, "electron_affinity_eV": null}, "ground_state": {"method": "r²SCAN", "program": "dft", "energy_above_hull_meV_per_atom": 0, "magnetic_order": "antiferromagnetic"}, "notes_on_the_results": {"notes": ["As cut, the slab has an electric field inside, from a polar cut or from charge that passes between its sides, and it wasn't relaxed. Another termination of this face needn't have one. Such a field tilts a slab's levels, and makes its energy depend on its thickness. So its figures are unreliable, and none is given as a value.", "The remaining notes are on the crystal's structure and ground state.", "Without a U, the gap in r²SCAN of a compound with moments on an open d shell can be several times too narrow."], "on_the_method": {"known_error": "None applies, since it gives no value."}}, "run_times": {"this_property": ["The learned potential PET-OMat, first guess at the structure, which DFT may not use (16 atoms): 9 s on 4 vCPUs (AMD EPYC).", "The learned potential PET-OMat, screening and relaxations of candidate slabs, 6 runs: from 61 s (at most 96 atoms, 1 face) to 8.6 min (at most 96 atoms, 13 faces) on 16 vCPUs, summing to 16 min.", "r²SCAN single point, 21 runs (spin-polarised): from 34 s (32 atoms, 16 k-points, cell with vacuum) to 31 min (96 atoms, 35 k-points, cell with vacuum) on 16 vCPUs, summing to 2.0 h.", "r²SCAN single point, 6 runs (16 atoms, spin-polarised): from 21 s (36 k-points) to 55 s (108 k-points) on 4 vCPUs, summing to 3.6 min.", "r²SCAN single point (48 atoms, 12 k-points, spin-polarised, cell with vacuum): 5 s on one H100 GPU.", "r²SCAN single point, 2 runs (128 atoms, 25 k-points, spin-polarised, cell with vacuum): 20 to 22 min each on 32 vCPUs (Intel Xeon).", "r²SCAN relaxation in a fixed cell, 4 runs (spin-polarised, cell with vacuum): from 60 s (48 atoms, 4 k-points, 9 steps) to 5.3 min (80 atoms, 9 k-points, 6 steps) on 16 vCPUs, summing to 10 min.", "r²SCAN single point with band energies, 2 runs (80 atoms, bands at 17 k-points, spin-polarised, cell with vacuum): 5.6 min (6 k-points) and 7.9 min (12 k-points) on 16 vCPUs (AMD EPYC).", "r²SCAN single point with band energies (16 atoms, 18 k-points, bands at 1 k-point, spin-polarised): 18 s on 4 vCPUs (AMD EPYC).", "HSE06 single point with band energies (16 atoms, 18 k-points, bands at 4 k-points, spin-polarised): 68 s on 16 vCPUs (Intel Xeon).", "HSE06 single point, 2 runs (48 atoms, 4 k-points, spin-polarised, cell with vacuum): 3.5 to 7.8 min each on 16 vCPUs.", "Together these used 69 vCPU-hours and 5 s of an H100.", "These runs were for 9 cuts of its faces together."]}}